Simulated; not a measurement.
{"formula": "Ag3NSeO3", "space_group": "R3c", "property": "core-level binding energy in X-ray photoemission", "of": {"line": "N 1s"}, "method": {"name": "HSE06 without the valence electrons' spin–orbit coupling, with a core electron taken out of one atom in a supercell of 32 atoms, and the valence electrons relaxed (ΔSCF)", "program": "dft", "known_error": "In our tests without moments, this calculation in HSE06 missed 25 measured lines of B to Ti by 0.45 eV on average, mostly on the low side."}, "notes": ["The hole leaves the supercell charged. The DFT code adds 0.52 eV for its periodic images, with the electrons' permittivity of 5.1 to 5.2 that it gives in r²SCAN.", "Counted from the valence band's top, an energy tells as much of that top as of the atom's charge, and a spectrum that is counted from the Fermi level would lie higher.", "The energies are the calculation's own, with no measured line to set their scale. In the supercell, the DFT code's search for a lower state of the electrons was off. Satellites, vibrations and surfaces are left out.", "The remaining notes are on the crystal's structure and ground state.", "r²SCAN puts Cu's and Ag's filled d levels too high, so such a compound's gap is typically 0.8 to 1.5 eV too narrow, and can close."], "values": {"binding_energy_from_the_valence_band_top_eV": 395.78, "counted_from": "the valence band's top"}, "structure": {"cell": {"a": 8.462, "c": 11.555}, "sites": [["Ag", "18b", 0.0609, 0.2614, 0], ["N", "6a", 0, 0, 0.068], ["Se", "6a", 0, 0, 0.2174], ["O", "18b", 0.0733, 0.2086, 0.2726]], "relaxed_in": "r²SCAN", "starting_structure": "a measured one from the Crystallography Open Database"}, "ground_state": {"method": "r²SCAN", "program": "dft", "energy_above_hull_meV_per_atom": 327, "magnetic_order": "none"}, "notes_on_the_results": {"notes": ["The same calculation in plain r²SCAN gives 396.85 eV. Part of that difference is the core's own, and alike in all of the element's crystals."]}, "run_times": {"this_property": ["HSE06 single point (16 atoms, 32 k-points): 19 s on 16 vCPUs (AMD EPYC).", "r²SCAN DFPT permittivity and Born charges with their ground state (16 atoms, 175 k-points, 175-point k-mesh for the density and further k-points of its own for the field's response): 2.6 min on 16 vCPUs (Intel Xeon).", "pydefect, image-charge correction: 1 s on 4 vCPUs (Intel Xeon).", "HSE06 ΔSCF core-level binding energy from a ground state and a spin-polarised core-hole run (32 atoms, 16 k-points): 4.1 min on 16 vCPUs (AMD EPYC).", "r²SCAN single point (16 atoms, 32 k-points): 6 s on 4 vCPUs (AMD EPYC).", "r²SCAN ΔSCF core-level binding energy from a ground state and a spin-polarised core-hole run (32 atoms, 16 k-points): 22 s on 16 vCPUs (AMD EPYC).", "Together these used 2.0 vCPU-hours."]}}